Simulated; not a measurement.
{"formula": "Fe3S", "space_group": "I-4", "property": "surface energy and work function", "of": {"face": "(1 0 0)", "termination": "Fe, with S at 0.44 Å, Fe at 1.14 Å, Fe at 1.62 Å and Fe at 2.19 Å beneath it as cut"}, "method": {"name": "r²SCAN on a slab", "program": "dft", "known_error": "In our r²SCAN tests on four faces of Fe and Ni, work functions were 0.25 to 1.0 eV too low, and Fe's mean surface energy matched measurement; other magnets' are untested."}, "notes": ["The slab was started in the crystal's magnetic order, and no other was tried at the face.", "The surface stress is rough: in our test on one face of a metal, it went from 0.8 to 1.9 N/m with the mesh and the thickness.", "The moments are sizes, for each element's outermost atoms, however deep those lie. Each is within a sphere whose radius is about 0.4 of its atom's shortest bond, so a change in that bond at the face changes the value by that alone.", "The cut isn't flat, but goes round some atoms.", "The cut breaks 41.4 Fe–Fe (2.58 to 2.93 Å) and 27.6 Fe–S (2.38 to 2.40 Å) bonds per nm², for the two new faces together.", "The slab is bare and stoichiometric. A learned potential (PET-OMat) chose its cut and starting positions, from which r²SCAN relaxed it, with its middle held. A reconstruction may have been missed, and no other thickness was tried.", "The remaining notes are on the crystal's structure and ground state.", "r²SCAN can give a metal moments that are too large, or that the real one lacks, and can choose the wrong order.", "r²SCAN puts the magnetic metals Cr, Fe and Co too low in energy beside many of their compounds, so this crystal's energy above the hull may be too high."], "caution": "The crystal's structure or ground state is in some doubt; see the notes after the results.", "structure": {"cell": {"a": 9.036, "c": 4.81}, "sites": [["Fe", "8g", 0.0397, 0.1549, 0.2189], ["Fe", "8g", 0.082, 0.6025, 0.027], ["Fe", "8g", 0.1653, 0.7187, 0.4952], ["S", "8g", 0.0515, 0.2039, 0.7376]], "relaxed_in": "r²SCAN", "starting_structure": "a calculated one from the Materials Cloud three-dimensional crystals database, as copied in the data set Massive Atomic Diversity", "slab": {"atoms": 48, "thickness_A": 13.6, "surface_cell": {"a": 4.81, "b": 9.04, "gamma": 90.0}}}, "values": {"surface_energy_J_per_m2": 0.94, "work_function_eV": 4.15, "tensile_surface_stress_averaged_over_directions_N_per_m": 0.5, "outer_atoms_move_out_from_slab_middle_A": {"Fe": -0.27}, "moment_within_spheres_of_topmost_atoms_μB": {"Fe": 2.95}, "their_moment_within_spheres_in_the_crystal_μB": {"Fe": 2.85}}, "ground_state": {"method": "r²SCAN", "program": "dft", "energy_above_hull_meV_per_atom": 191, "magnetic_order": "ferromagnetic"}, "notes_on_the_results": {"notes": ["Another cut of this face gives 0.88 J/m².", "The remaining notes are on the crystal's structure and ground state.", "Another structure of this formula, one from the Materials Project in space group Pnma, lies 23 meV per atom below the crystal."]}, "run_times": {"this_property": ["The learned potential PET-OMat, first guess at the structure, which DFT may not use (16 atoms): 12 s on 4 vCPUs (AMD EPYC).", "The learned potential PET-OMat, screening and relaxations of candidate slabs, 3 runs (at most 96 atoms): from 2.1 min (1 face) to 11 min (14 faces) on 16 vCPUs, summing to 16 min.", "r²SCAN relaxation in a fixed cell, 4 runs (spin-polarised, cell with vacuum): from 7.4 min (32 atoms, 64 k-points, 10 steps) to 16 min (48 atoms, 32 k-points, 13 steps) on 16 vCPUs (Intel Xeon), summing to 43 min.", "r²SCAN single point, 7 runs (spin-polarised): from 2.9 min (32 atoms, 144 k-points, cell with vacuum) to 8.3 min (48 atoms, 64 k-points, cell with vacuum) on 16 vCPUs (Intel Xeon), summing to 38 min.", "Together these used 26 vCPU-hours.", "These runs were for 4 cuts of its faces together."]}}